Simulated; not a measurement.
{"formula": "In2TeSe4", "space_group": "I4/m", "property": "relaxed structure and formation energy", "method": {"name": "r²SCAN+rVV10", "program": "dft", "known_error": "On compounds with a large volume per atom in our tests, it missed measured formation enthalpies by 0.06 eV per atom and volumes by 1.7% on average. Its competing phases and elements may have used any of our builds. Put on one zero, their energies agreed within 0.13 meV per atom in nine of ten, but about one magnetic run in fifty ended in another state."}, "notes": ["A learned potential took the relaxation's first steps, and DFT finished it. No distortion of lower symmetry was looked for, except any that an order of spins or orbitals brings, so the crystal may be unstable against one.", "The values with spin–orbit coupling rest on a further run, with no atom moved. All the others leave it out.", "The hull is built from a list of measured and predicted phases of these elements, in the same method. Most of those were relaxed by a learned potential and then loosely by DFT, which in a few left the potential's cell as it was.", "The formation energy is relative to fcc In, trigonal Te and trigonal Se.", "Our list of phases has no other structure of this formula, so none was compared.", "The gap in r²SCAN+rVV10 is typically 20 to 30% too narrow, by our tests."], "values": {"formation_energy_eV_per_atom": -0.489, "energy_above_hull_meV_per_atom": 0, "cohesive_energy_eV_per_atom": 3.15, "band_gap_eV": 1.62, "gap_is_direct": false, "least_direct_gap_eV": 1.85, "density_g_per_cm3": 5.61, "volume_Å3_per_atom": 28.48, "magnetic_order": "none", "formation_energy_with_spin_orbit_eV_per_atom": -0.488, "band_gap_with_spin_orbit_eV": 1.63, "least_direct_gap_with_spin_orbit_eV": 1.81, "dimensions_of_bonding": 3, "is_polar": false, "nearest_neighbours_Å": {"In–Se": 2.62, "Te–Se": 2.84}, "neighbours": {"In": "4 Se at 2.62 Å [InSe₄ tetrahedron, angles 97 to 116°]", "Te": "4 Se at 2.84 Å [TeSe₄ square]", "Se": "2 In at 2.62 Å and 1 Te at 2.84 Å"}, "shortest_distances_of_other_pairs_Å": {"In–In": 3.48}, "lowest_mixture_of_other_formulas": [{"formula": "In2Se3", "space_group": "I4_1/amd", "share_of_atoms": 0.714, "formation_energy_eV_per_atom": -0.674, "structure_is_by_analogy": true}, {"formula": "Te2Se", "space_group": "C2", "share_of_atoms": 0.143, "formation_energy_eV_per_atom": -0.019, "structure_is_from": "our own calculations"}, {"formula": "TeSe2", "space_group": "C2", "share_of_atoms": 0.143, "formation_energy_eV_per_atom": -0.014, "structure_is_from": "the Materials Project"}], "energy_above_that_mixture_meV_per_atom": -2}, "structure": {"cell": {"a": 7.566, "c": 6.965}, "sites": [["In", "4d", 0, 0.5, 0.25], ["Te", "2a", 0, 0, 0], ["Se", "8h", 0.1891, 0.3236, 0]], "relaxed_in": "r²SCAN+rVV10", "before_relaxation": {"source": "a calculated one from the Alexandria database", "space_group": "I4/m", "cell": {"a": 7.814, "c": 7.093}, "sites": [["In", "4d", 0, 0.5, 0.25], ["Te", "2a", 0, 0, 0], ["Se", "8h", 0.1769, 0.3194, 0]]}}, "notes_on_the_results": {"notes": ["Through its 4 Se, In shares edges with 2 In, and corners with 4 Te. Through its 4 Se, Te shares corners with 8 In.", "The relaxed crystal is itself among the listed phases, one from Alexandria.", "No moments survive from a start with parallel spins.", "The band gap is indirect, from a point near k = (0.02, 0, 0.53) to a point near k = (0.26, 0.14, 0). The least direct gap lies at a point near k = (0.28, 0.15, 0.02). Here k is in the reciprocal axes of the conventional cell."]}, "run_times": {"relaxation_and_ground_state": ["The learned potential PET-MAD, first guess at the structure, which DFT may not use (7 atoms): 16 s on 4 vCPUs (AMD EPYC).", "r²SCAN+rVV10 single point, 3 runs (7 atoms): from 4 s (3×3×3 k-mesh) to 8 s (45 k-points, spin-polarised) on 4 vCPUs, summing to 19 s.", "r²SCAN+rVV10 relaxation (7 atoms, 45 k-points, 6 steps): 11 s on 4 vCPUs (Intel Xeon 6975P-C).", "r²SCAN+rVV10 single point with band energies, 5 runs (7 atoms, 45 k-points): from 5 s (bands at 15 k-points) to 12 s (bands at 60 k-points) on 4 vCPUs, summing to 41 s.", "r²SCAN+rVV10+SOC single point with band energies (7 atoms, 3×3×3 k-mesh, bands at 12 k-points): 15 s on 4 vCPUs (Intel Xeon 6975P-C).", "Together these used 6.8 vCPU-minutes."]}}